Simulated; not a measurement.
{"formula": "Sr3Mn2Cu2Sb4", "space_group": "P-3m1", "property": "Mössbauer parameters", "of": {"nucleus": "121Sb"}, "method": {"name": "r²SCAN+rVV10", "program": "dft", "known_error": "In our tests its isomer shifts missed 16 measured ones by 0.5 mm/s on average, and its quadrupole couplings missed 83 measured ones of various elements, three of them Sb's, by 10% in the median."}, "notes": ["The parameters are for atoms at rest. Velocities are for the γ ray of 37.13 keV. The coupling is eQVzz, for the ground level's tabulated quadrupole moment Q of −543 mb (Stone, IAEA, INDC(NDS)-0833, 2021). A site's number counts its element's sites in the structure's order.", "The hyperfine field rests on the calculated magnetic order, leaves out its orbital and dipolar parts, and isn't given as a value. At Sb in Pd₂MnSb it was 15% too large (Phys. Rev. C 13, OSTI 7362589).", "The isomer shift is against InSb, from the density at the nucleus by a straight line that is fitted to the measured shifts of 16 sites. In our tests that line put InSb itself at +0.47 mm/s, and not at zero. How well it ranks similar crystals hasn't been tested.", "Spin–orbit coupling is left out, which can move the gradients at and beside Sb. In our tests it moved some heavy elements' by next to nothing, and Bi's in Bi₂Se₃ by over half.", "The gradients are those of the magnetic state, whose order, uneven filling of the orbitals or slight distortion can give a site a gradient or an asymmetry that the structure's symmetry forbids.", "The remaining notes are on the crystal's structure and ground state.", "r²SCAN+rVV10 can choose the wrong magnetic order, or give one to a crystal that really has none."], "caution": "The crystal's structure or ground state is in some doubt; see the notes after the results.", "values": {"sites": {"Sb1": {"isomer_shift_mm_per_s": 1.99, "quadrupole_coupling_mm_per_s": 3.39, "Vzz_1e21_V_per_m2": -7.74, "asymmetry": 0, "Vzz_axis": "along c", "contact_hyperfine_field_T": null}, "Sb2": {"isomer_shift_mm_per_s": 1.61, "quadrupole_coupling_mm_per_s": 0.09, "Vzz_1e21_V_per_m2": -0.194, "asymmetry": 0, "Vzz_axis": "along c (towards a neighbouring Mn)", "contact_hyperfine_field_T": null}}, "mean_isomer_shift_mm_per_s": 1.8}, "structure": {"cell": {"a": 4.517, "c": 16.543}, "sites": [["Sr", "1a", 0, 0, 0], ["Sr", "2c", 0, 0, 0.2651], ["Mn", "2d", "1/3", "2/3", 0.4464], ["Cu", "2d", "1/3", "2/3", 0.8662], ["Sb", "2d", "1/3", "2/3", 0.1325], ["Sb", "2d", "1/3", "2/3", 0.61]], "relaxed_in": "r²SCAN+rVV10", "starting_structure": "a calculated one from the Alexandria database"}, "ground_state": {"method": "r²SCAN+rVV10", "program": "dft", "energy_above_hull_meV_per_atom": 1, "magnetic_order": "antiferromagnetic"}, "notes_on_the_results": {"notes": ["At Sb1 the calculation gives a contact hyperfine field of size 0.1 T.", "At Sb2 the calculation gives a contact hyperfine field of size 7.7 T.", "By Löwdin's projections, Sb1's valence shell holds 1.49 s and 4.11 p electrons, of which the p orbital along the axis of Vzz holds 1.44 electrons, and the two across it 1.34 each on average; Sb2's valence shell holds 1.59 s and 4.32 p electrons, of which the p orbital along the axis of Vzz holds 1.43 electrons, and the two across it 1.44 each on average. These counts move charge from anions to cations, so they compare only between sites with like neighbours, and to about 0.03 electron. In our tests an imbalance of under 0.2 electron followed the gradient poorly. In a few test crystals an s electron was worth about −19 mm/s of shift, and a p electron +1.", "The remaining notes are on the crystal's structure and ground state.", "Calculated moments can open a gap as narrow as this crystal's in one that is really a metal, as r²SCAN's do in TaSe₂, though a real gap may also be wider."]}, "run_times": {"this_property": ["r²SCAN+rVV10 single point with electric field gradients, 2 runs (22 atoms, spin-polarised): 27 s (225 k-points) and 37 s (392 k-points) on 16 vCPUs (AMD EPYC).", "r²SCAN+rVV10 single point (22 atoms, 225 k-points, spin-polarised): 2.4 min on 16 vCPUs (Intel Xeon).", "Together these used 55 vCPU-minutes."]}}